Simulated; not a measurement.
{"formula": "AgCdInSe3", "space_group": "Cm", "property": "point defect", "of": {"defect": "Mg on In's site"}, "method": {"name": "HSE06 supercell at one k-point, with the atoms held where r²SCAN+rVV10 left them after a search in PBEsol, and corrected for its size", "program": "VASP 6.6.1, with our DFT code for the band gap and the permittivities, and pydefect 0.10.1 for the correction", "known_error": "Only two deep acceptors' levels were checked, which were 0.06 and 0.13 eV deeper than measured."}, "notes": ["Charges from +1 to −1 were calculated, in a supercell of 48 atoms whose images lie 10.5 Å apart. There, at one mean-value k-point, away from Γ, VASP relaxed seven defect structures with PBEsol, and then, with r²SCAN+rVV10, the best at each charge that the defect held. A relaxation stops, often at its first step in the second functional, once it is predicted to gain under 4 meV more in the first or 8 meV in the second, and that gain is counted. One that runs out of steps may have up to 50 meV left. The size correction (after Kumagai and Oba) uses a static permittivity of 10.0 to 11.1 by axis, from our DFT code's perturbation theory with r²SCAN. That functional gives this crystal a direct gap of only 0.22 eV, so the permittivity is a rough one, from a coarse k-mesh that avoids the points of high symmetry.", "Only the nearest neighbours are listed, so longer bonds may be left out.", "The remaining notes are on the crystal's structure and ground state.", "r²SCAN+rVV10 puts Cu's and Ag's filled d levels too high, so such a compound's gap is typically 0.6 to 1.1 eV too narrow, and can close."], "caution": "Some of these results are doubtful; see the notes after them.", "values": {"host_band_gap_eV": 0.74, "stable_charges": [0, -1], "further_charges_may_be_stable": true, "transition_levels": [{"charges": "0/-1", "above_valence_band_eV": null, "below_conduction_band_eV": null}]}, "structure": {"cell": {"a": 14.222, "b": 4.262, "c": 6.125, "beta": 115.62}, "sites": [["Ag", "2a", 0, 0, 0], ["Cd", "2a", 0.3344, 0, 0.3319], ["In", "2a", 0.6626, 0, 0.6458], ["Se", "2a", 0.1652, 0, 0.9042], ["Se", "2a", 0.4988, 0, 0.2459], ["Se", "2a", 0.831, 0, 0.5826]], "relaxed_in": "r²SCAN+rVV10", "starting_structure": "a calculated one, made by putting other elements into a structure from the Materials Project or the Crystallography Open Database and relaxing it with the learned potential PET-OMat"}, "ground_state": {"method": "r²SCAN+rVV10", "program": "our DFT code", "energy_above_hull_meV_per_atom": 14, "magnetic_order": "none"}, "notes_on_the_results": {"notes": ["VASP then ran HSE06 on two of the defect's structures and on the perfect cell, with the atoms held. Those are the states that were stable in r²SCAN or might become so, and the hybrid hasn't tested any other charge. The valence-band top is the perfect cell's highest level, moved by r²SCAN's step from its k-point to the true top, and the gap of 0.7 eV is HSE06's by our DFT code.", "As the Fermi level rises through the gap, the defect's charge goes from 0 to −1. (0/−1) isn't settled: at a charge of 0, the search for a trapped hole found only one that has at most a quarter of its orbital on any one atom, and whose depth this method can't give. It isn't known whether the defect can turn positive.", "Counting from the valence-band top, the study from r²SCAN+rVV10's energies, in the same gap, has (0/−1) not settled.", "At a charge of −1, it has 4 Se at 2.49 to 2.60 Å, where In had 4 Se at 2.55 to 2.65 Å.", "These further numbers aren't settled. By HSE06's own states, at 0 and −1, (0/−1) lies 0.01 eV inside the valence band."]}, "run_times": {"this_property": ["Our DFT code, r²SCAN single point, 2 runs (6 atoms): 9 s (60 k-points) and 12 s (243 k-points) on 4 vCPUs.", "Our DFT code, r²SCAN single point with band energies, 4 runs (6 atoms, 135 k-points): from 10 s (bands at 5 k-points) to 32 s (bands at 205 k-points) on 4 vCPUs, summing to 80 s.", "Our DFT code, HSE06 single point with band energies, 2 runs (6 atoms, 135 k-points): 2.5 min (bands at 1 k-point) and 3.6 min (bands at 5 k-points) on 16 vCPUs (AMD EPYC).", "Our DFT code, HSE06 single point (6 atoms, 135 k-points): 2.6 min on 16 vCPUs (AMD EPYC).", "Our DFT code, r²SCAN DFPT permittivity and Born charges with their ground state (6 atoms, 48 k-points): 3.6 min on 4 vCPUs (AMD EPYC).", "Our DFT code, r²SCAN DFPT Γ-point phonons with their ground state (6 atoms, 48 k-points): 4.3 min on 16 vCPUs (AMD EPYC).", "pydefect, finite-size charge corrections, 14 runs: 2 to 3 s each on 4 vCPUs, summing to 35 s.", "Its runs, timed or not, include those on the perfect crystal, and the semilocal search for the defect's structures."]}}